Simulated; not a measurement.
{"formula": "La3BC2Br2", "space_group": "Pnma", "property": "optical response and colour of a metal", "method": {"name": "r²SCAN", "program": "dft", "known_error": "In our tests on 21 metals, its reflectance near 633 nm missed the measured one by 4 percentage points in the median, but by 19 to 28 in copper, TiN and AuAl₂, and in an earlier test by 38 in VN."}, "notes": ["The spectrum is that of independent particles, without local fields or spin–orbit coupling. The free electrons' damping isn't calculated, but taken as 0.1 eV. The transitions between bands are smeared by 0.1 eV, and their lifetimes, which would smooth peaks and dips, are left out.", "A reflectance is a flat surface's at normal incidence, and the colour is that of its mirror reflection in daylight. They and ε are means over polarisations. The film is free-standing and has that mean ε, and the sunlight is AM1.5G. The sphere is far smaller than the wavelength, and a value for a range is a mean over photon energy. The dip is the lowest clear local minimum from 390 to 750 nm, and its place is only rough.", "r²SCAN misplaces the f levels of La, so the transitions from or to them are unreliable.", "The lowest plasmon is taken as the first energy at which ε₁ rises through zero with an ε₂ under 2, or under 5 if that zero is sharp. The strongest peak of energy loss can lie far higher. Over 8 eV ε₁ often grazes zero, so the plasmon can be many eV wide, and another zero could have counted. Its energy hasn't been tested against measurement."], "structure": {"cell": {"a": 15.442, "b": 4.002, "c": 11.548}, "sites": [["La", "4c", 0.1371, 0.25, 0.1228], ["La", "4c", 0.3308, 0.25, 0.3005], ["La", "4c", 0.3394, 0.25, 0.9468], ["B", "4c", 0.2464, 0.25, 0.6245], ["C", "4c", 0.2685, 0.25, 0.4996], ["C", "4c", 0.2754, 0.25, 0.7473], ["Br", "4c", 0.0116, 0.25, 0.3653], ["Br", "4c", 0.0278, 0.25, 0.8848]], "relaxed_in": "r²SCAN", "starting_structure": "a measured one from the Crystallography Open Database"}, "values": {"unscreened_plasma_energy_of_free_electrons_eV": 1.63, "least_unscreened_plasma_energy_over_polarisations_eV": 0.39, "polarisation_of_plasmon_and_onset": "along b", "lowest_plasmon_eV": 14.19, "interband_onset_eV": null, "reflectance_percent": {"450 nm": 20, "550 nm": 21, "633 nm": 19, "650 nm": 22}, "permittivity_at_633_nm": {"ε1": 3.8, "ε2": 3.1}, "dip_in_reflectance": {"wavelength_nm": 610, "reflectance_percent": 17}, "interband_ε2": {"0.5 eV": 32, "0.75 eV": 28, "1 eV": 10, "1.25 eV": 5.1, "1.5 eV": 3.8, "2 eV": 3.1, "3 eV": 3.9, "5 eV": 5.2}, "colour_CIELAB": {"L*": 52, "a*": -4, "b*": -1, "C*": 4}, "sunlight_absorbed_by_an_opaque_piece_percent": 64, "daylight_through_a_10_nm_film_percent": 67, "width_of_hyperbolic_range_eV": 0.87, "absorption_of_a_small_sphere_in_water_um2_per_um3": {"400 to 700 nm": 14, "700 to 1350 nm": 15}, "mean_interband_ε2_from_800_to_2500_nm": 15}, "ground_state": {"method": "r²SCAN", "program": "dft", "energy_above_hull_meV_per_atom": 0, "magnetic_order": "none"}, "notes_on_the_results": {"notes": ["The free electrons' plasma energy is 1.63 eV (0.4 along a, 2.1 along b and 1.8 along c). The plasmon is given for light polarised along b, where the crystal conducts best. That polarisation's ε₁ first rises through zero at 1.31 eV, but with an ε₂ of 4.2 that is too damped to count as a plasmon. With such a loss a zero counts only if its width is under a fifth of its energy, and this one's width is 1.00 eV. The lowest zero that is sharp, or has little loss, is the plasmon at 14.19 eV. By axis, the lowest plasmons are: none under 8 eV along a, none under 8 eV (a zero at 1.31 eV is too damped) along b and 1.94 eV (a zero at 0.17 eV is too damped) along c.", "Up to 8 eV, the mean ε₂ of the transitions between bands has a local peak of 4.3 at 2.4 eV. For light polarised along b, the ε₂ of the transitions between bands is already over 1 at 0.3 eV, the lowest energy that is looked at, so no onset is given. A clear window, in which it stays under 1 just above the plasmon, is looked for only where the plasmon lies under 5 eV.", "At 633 nm, by axis, ε is 8.2 + 5.0i along a, 3.0 + 2.3i along b and 0.31 + 1.9i along c. Depending on the polarisation, it reflects 28% along a, 13% along b and 16% along c, a contrast of 15 points.", "Between 0.5 and 5 eV, a small sphere of it in water absorbs with its most prominent peak at 1.71 eV, where its cross-section for each volume is 35 μm² per μm³ and ε is −3.3 + 2.1i for the polarisation that absorbs most. The sphere's plasmon needs ε₁ near −3.5 and a small ε₂.", "From 0.92 eV to 1.79 eV the crystal is hyperbolic: ε₁ is negative for one polarisation and positive for another, and in both larger in size than ε₂. The loss matters least at 1.32 eV, where ε is 10 + 4.3i along a, 0.06 + 4.2i along b and −14 + 6.0i along c. Its lower end is set by the negative ε₁, and just beyond it ε is −35 + 37i along c. Its upper end is set by the negative ε₁, and just beyond it ε is −1.9 + 2.0i along c. The next widest such range is from 0.32 to 0.67 eV."]}, "run_times": {"this_property": ["r²SCAN single point with independent-particle optics (32 atoms, 108 k-points, 461 bands, k·p interpolation between the k-points): 4.2 min on 16 vCPUs (AMD EPYC)."]}}